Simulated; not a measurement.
{"formula": "Pt4Ag", "space_group": "I4/mmm", "property": "relaxed structure and formation energy", "method": {"name": "r²SCAN", "program": "dft", "known_error": "On alloys and other crystals with few anions or none in our tests, it missed measured formation enthalpies by 0.05 eV per atom and volumes by 1.5% on average. Its competing phases and elements may have used any of our builds. Put on one zero, their energies agreed within 0.13 meV per atom in nine of ten, but about one magnetic run in fifty ended in another state."}, "notes": ["A learned potential took the relaxation's first steps, and DFT finished it. No distortion of lower symmetry was looked for, except any that an order of spins or orbitals brings, so the crystal may be unstable against one.", "The values with spin–orbit coupling rest on a further run, with no atom moved and the spins started along c. All the others leave it out.", "The hull is built from a list of measured and predicted phases of these elements, in the same method. Most of those were relaxed by a learned potential and then loosely by DFT, which in a few left the potential's cell as it was.", "In our tests the cohesive energies of 22 transition metals missed by 0.4 eV per atom on average, and a compound carries its elements' errors in proportion.", "The states at the Fermi level are averaged over about 0.1 eV.", "A label such as Pt1 counts that element's sites, in the structure's order.", "The formation energy is relative to fcc Pt and fcc Ag."], "caution": "Some of these results are doubtful; see the notes after them.", "structure": {"cell": {"a": 2.774, "c": 20.331}, "sites": [["Pt", "4e", 0, 0, 0.2014], ["Pt", "4e", 0, 0, 0.3958], ["Ag", "2a", 0, 0, 0]], "relaxed_in": "r²SCAN", "before_relaxation": {"source": "a calculated one from the Alexandria database", "space_group": "I4/mmm", "cell": {"a": 2.788, "c": 20.604}, "sites": [["Pt", "4e", 0, 0, 0.2013], ["Pt", "4e", 0, 0, 0.3958], ["Ag", "2a", 0, 0, 0]]}}, "values": {"formation_energy_eV_per_atom": 0.007, "energy_above_hull_meV_per_atom": 39, "cohesive_energy_eV_per_atom": 5.11, "band_gap_eV": 0.0, "states_at_fermi_level_per_eV_per_atom": 1.13, "unenhanced_sommerfeld_coefficient_mJ_per_K2_per_mol_of_atoms": 2.65, "density_g_per_cm3": 18.85, "volume_Å3_per_atom": 15.65, "magnetic_order": "ferromagnetic", "kind_of_order_is_decided_in_this_method": false, "net_moment_μB_per_formula_unit": 1.19, "formation_energy_with_spin_orbit_eV_per_atom": 0.009, "band_gap_with_spin_orbit_eV": 0.0, "dimensions_of_bonding": 3, "is_polar": false, "nearest_neighbours_Å": {"Ag–Ag": 2.77, "Pt–Pt": 2.77}, "neighbours": {"Pt1": "12 Pt (4 at 2.77 and 8 at 2.78 Å) [cuboctahedron]", "Pt2": "8 Pt (4 at 2.77 and 4 at 2.78 Å) and 4 Ag at 2.89 Å [cuboctahedron]", "Ag": "4 Ag at 2.77 Å and 8 Pt at 2.89 Å [cuboctahedron]"}, "lowest_mixture_of_other_formulas": [{"formula": "Pt", "share_of_atoms": 0.6}, {"formula": "PtAg", "space_group": "R-3m", "share_of_atoms": 0.4, "formation_energy_eV_per_atom": -0.082, "structure_is_from": "the Materials Project"}], "energy_above_that_mixture_meV_per_atom": 39}, "notes_on_the_results": {"notes": ["Another structure of this formula, one from the Materials Project in space group R-3m, lies 15 meV per atom below the crystal. That structure has a formation energy of −0.008 eV per atom and 15.6 Å³ per atom, and is listed with 5 atoms in its primitive cell. On its own mesh of k-points, that structure's gap is zero in r²SCAN.", "The magnetic order is undecided, since the lowest states are too close to rank with confidence. DFT often gives a metal weak moments that the real one lacks, so this one's may not be real.", "Its states at the Fermi level have no value with spin–orbit coupling, since the ground state and the further runs with it and without it don't all have the same net moment, which may or may not be the coupling's doing.", "The moments vanish in a run with spin–orbit coupling, so the magnetic order that is given may exist only without it."]}, "run_times": {"relaxation_and_ground_state": ["The learned potential PET-MAD, first guess at the structure, which DFT may not use (5 atoms): 13 s on 4 vCPUs (Intel Xeon).", "r²SCAN single point, 14 runs: from 9 s (5 atoms, 400 k-points, light settings) to 48 s (10 atoms, 200 k-points, spin-polarised, light settings) on 4 vCPUs (Intel Xeon), summing to 5.2 min.", "r²SCAN single point (10 atoms, 800 k-points, spin-polarised): 30 s on 16 vCPUs (Intel Xeon).", "r²SCAN relaxation (5 atoms, 484 k-points, spin-polarised, 4 steps): 38 s on 4 vCPUs (Intel Xeon).", "r²SCAN relaxation, 2 runs (spin-polarised, 4 steps): 12 s (5 atoms, 1,323 k-points) and 34 s (10 atoms, 800 k-points) on 16 vCPUs (Intel Xeon).", "r²SCAN single point, 6 runs (10 atoms, 200 k-points, spin-polarised, light settings): 31 s to 2.4 min each on 4 vCPUs (Intel Xeon), summing to 11 min.", "r²SCAN single point, 4 runs (10 atoms, 196 k-points, spin-polarised, light settings): 12 to 47 s each on 16 vCPUs, summing to 95 s.", "r²SCAN single point with band energies (5 atoms, 1,600 k-points, bands at 245 k-points, spin-polarised): 11 s on 16 vCPUs (AMD EPYC).", "r²SCAN single point with density of states, 2 runs (5 atoms, 288 k-points, 2,304-point k-mesh for the density of states, spin-polarised): 20 to 31 s each on 4 vCPUs (Intel Xeon).", "r²SCAN+SOC single point with density of states, 2 runs (5 atoms, 288 k-points, 2,304-point k-mesh for the density of states): 14 to 32 s each on 16 vCPUs.", "r²SCAN+SOC single point with density of states (5 atoms, 288 k-points, 2,304-point k-mesh for the density of states): 2.5 min on 16 vCPUs (Intel Xeon).", "Together these used 2.8 vCPU-hours."]}}